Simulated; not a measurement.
{"formula": "RuIr3", "space_group": "I4/mmm", "property": "optical response and colour of a metal", "method": {"name": "r²SCAN", "program": "dft", "known_error": "In our tests on 21 metals, its reflectance near 633 nm missed the measured one by 4 percentage points in the median, but by 19 to 28 in copper, TiN and AuAl₂, and in an earlier test by 38 in VN."}, "notes": ["The spectrum is that of independent particles, without local fields or spin–orbit coupling. The free electrons' damping isn't calculated, but taken as 0.1 eV. The transitions between bands are smeared by 0.1 eV, and their lifetimes, which would smooth peaks and dips, are left out.", "A reflectance is a flat surface's at normal incidence, and the colour is that of its mirror reflection in daylight. They and ε are means over polarisations. The film is free-standing and has that mean ε, and the sunlight is AM1.5G. The sphere is far smaller than the wavelength, and a value for a range is a mean over photon energy.", "The lowest plasmon is taken as the first energy at which ε₁ rises through zero with an ε₂ under 2, or under 5 if that zero is sharp."], "structure": {"cell": {"a": 3.826, "c": 7.658}, "sites": [["Ru", "2a", 0, 0, 0], ["Ir", "2b", 0, 0, 0.5], ["Ir", "4d", 0, 0.5, 0.25]], "relaxed_in": "r²SCAN", "starting_structure": "a calculated one from the Materials Project"}, "values": {"unscreened_plasma_energy_of_free_electrons_eV": 10.05, "least_unscreened_plasma_energy_over_polarisations_eV": 9.9, "polarisation_of_plasmon_and_onset": "none, as they are those of the mean ε", "lowest_plasmon_eV": null, "interband_onset_eV": null, "reflectance_percent": {"450 nm": 75, "550 nm": 74, "633 nm": 75, "650 nm": 75}, "permittivity_at_633_nm": {"ε1": -24, "ε2": 41}, "interband_ε2": {"0.5 eV": 48, "0.75 eV": 51, "1 eV": 48, "1.25 eV": 43, "1.5 eV": 40, "2 eV": 38, "3 eV": 21, "5 eV": 6.2}, "plasmonic_quality_−ε1/ε2_at_633_nm": 0.59, "colour_CIELAB": {"L*": 89, "a*": 1, "b*": 0, "C*": 1}, "sunlight_absorbed_by_an_opaque_piece_percent": 21, "daylight_through_a_10_nm_film_percent": 9, "width_of_hyperbolic_range_eV": 0.0, "absorption_of_a_small_sphere_in_water_um2_per_um3": {"400 to 700 nm": 6.7, "700 to 1350 nm": 2.0}, "mean_interband_ε2_from_800_to_2500_nm": 46}, "ground_state": {"method": "r²SCAN", "program": "dft", "energy_above_hull_meV_per_atom": 4, "magnetic_order": "none"}, "notes_on_the_results": {"notes": ["The free electrons' plasma energy is 10.05 eV (10.1 across c and 9.9 along c). The mean ε₁ first rises through zero at 9.09 eV, but with an ε₂ of 3.1 that is too damped to count as a plasmon. With such a loss a zero counts only if its width is under a fifth of its energy, and this one's width is 3.56 eV. The mean ε has no plasmon up to 24 eV.", "The mean ε₂ of the transitions between bands is already over 1 at 0.3 eV, the lowest energy that is looked at, so no onset is given.", "The absorption of a small sphere of it in water has no strong, clear peak between 0.5 and 5 eV, but rises to 34 μm² per μm³ by 5 eV. The sphere's plasmon needs ε₁ near −3.5 and a small ε₂."]}, "run_times": {"this_property": ["r²SCAN single point with independent-particle optics (4 atoms, 1,024 k-points, 39 empty bands): 4.9 min on 4 vCPUs (AMD EPYC)."]}}